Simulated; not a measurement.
{"formula": "BaF2", "space_group": "Pnma", "property": "point defect", "of": {"defect": "interstitial Cu"}, "method": {"name": "r²SCAN supercell at one k-point, searched from several starting structures in PBEsol, corrected for its size, and set against HSE06's band edges", "program": "VASP 6.6.1, with our DFT code for the band edges and the permittivity, and pydefect 0.10.1 for the correction", "known_error": "Twenty-nine levels of Ti to Cu, nearly all in tetrahedral semiconductors, were 0.2 eV from measured ones on average, but both in gaps of over 3.5 eV were 0.8 too high; formation energies were 0.5 eV off for Schottky and Frenkel pairs, nearly all in halides, and a like calculation of neutral oxygen vacancies was 0.8 eV off."}, "notes": ["Charges from +3 to −3 were calculated, in a supercell of 48 atoms whose images lie 10.4 Å apart. There, at one mean-value k-point, away from Γ, VASP relaxed 21 defect structures with PBEsol, and then, with r²SCAN, the best at each charge that the defect held. A relaxation stops, often at its first step in the second functional, once it is predicted to gain under 4 meV more in the first or 8 meV in the second, and that gain is counted. One that runs out of steps may have up to 50 meV left. The size correction (after Kumagai and Oba) uses a static permittivity of 10.1 to 11.3 by axis.", "The remaining notes are on the crystal's structure and ground state.", "A real form can lie above another if it is made at high pressure or temperature. DFT can also misrank two forms, as r²SCAN puts rutile above anatase, and hcp Co above bcc.", "The gap of a halide in r²SCAN is typically 25 to 35% too narrow, by our tests."], "caution": "Some of these results are doubtful; see the notes after them.", "structure": {"cell": {"a": 6.692, "b": 4.042, "c": 7.929}, "sites": [["Ba", "4c", 0.2492, 0.25, 0.1161], ["F", "4c", 0.3578, 0.25, 0.4308], ["F", "4c", 0.4699, 0.25, 0.8305]], "relaxed_in": "r²SCAN", "starting_structure": "a calculated one from the Materials Project"}, "values": {"stable_charges": null, "transition_levels": null, "formation_energy_with_fermi_level_at_valence_band_top_eV": null, "formation_energy_with_fermi_level_in_mid_gap_eV": null}, "ground_state": {"method": "r²SCAN", "program": "our DFT code", "energy_above_hull_meV_per_atom": 20, "magnetic_order": "none"}, "notes_on_the_results": {"notes": ["The band edges are HSE06's, by our DFT code, 9.1 eV apart. Aligned by the mean electrostatic potential, HSE06's valence-band top lies 1.03 eV below r²SCAN's, and its conduction-band bottom 0.34 eV above r²SCAN's, whose gap is 7.75 eV with the supercell's settings. Unless it is said below, a deep level stays put while those edges move, so its depth changes by that edge's shift.", "The defect's levels aren't settled, since at a charge of +3 the whole cell rearranged. Started from the same rearrangement, the perfect supercell gains nothing that matters in PBEsol, so the rearrangement is the defect's own, and reaches too far for this cell.", "The study goes on without counting those runs of the defect, so none of the numbers below is settled. As the Fermi level rises through the gap, the defect's charge goes from +3 to +2, then +1, then −1, then −2. (+3/+2) lies 0.32 eV above the valence-band top and 8.80 eV below the conduction-band bottom. (+2/+1) lies 3.31 eV above the valence-band top and 5.81 eV below the conduction-band bottom. (+1/−1) lies 6.54 eV above the valence-band top and 2.58 eV below the conduction-band bottom. It takes more than one electron at once (negative U), and there the charge 0 lies 0.39 eV higher. (−1/−2) lies 8.66 eV above the valence-band top and 0.46 eV below the conduction-band bottom.", "At a charge of +1, it has 4 F at 1.88 to 2.21 Å. At a charge of +2, with one unpaired electron and 74% of the atoms' spin on one Cu, it has 5 F at 1.85 to 2.05 Å, and one F atom has moved 0.9 Å towards it. At a charge of +3, it has 5 F at 1.76 to 1.94 Å, and one F atom has moved 1.0 Å towards it. At a charge of −1, it has 1 F at 2.29 Å, and one F atom has moved 2.1 Å away from it. At a charge of −2, with one unpaired electron and 75% of the atoms' spin on one Cu and four Ba, it has 1 F at 2.42 Å and 1 Ba at 2.83 Å, and one F atom has moved 2.3 Å away from it.", "Formation energy, not settled: 2.65 eV with the Fermi level in mid-gap (−5.53 eV at the valence-band top and 1.60 eV at the conduction-band bottom), under the conditions of growth that favour the defect most, with a chemical potential, counted from the element at 0 K, of 0.00 eV for Cu, in equilibrium with elemental Cu. Where the energy is below zero, the defect would form until it had moved the Fermi level.", "At a charge of +2 the defect can capture an electron from the conduction-band bottom, which frees 5.81 eV. Its luminescence isn't settled, since its levels aren't, so these numbers are only for information. The atoms then move, by 6.1 amu^½ Å in mass-weighted distance, and give 2.09 eV to phonons, so the emission peaks at 3.71 eV. Of that relaxation, 0.65 eV is the correction for the cell's size, mostly for the ions' polarisation beyond it. The motion and its forces are only those within the cell. By the forces that set off that motion, the phonons' mean energy is 42 meV, and so the Huang–Rhys factor is 50. That makes the band 0.70 eV wide at half its height in the cold, and 0.85 eV at 300 K. The two states' parabolas cross 1.6 eV up, which is the classical barrier to capture without light. Any error in HSE06's gap passes into these energies.", "At a charge of +3 at least one starting structure didn't settle, or rearranged the whole cell, and is left out. Where Cu has a partly filled d or f shell, its levels are less sure, since r²SCAN misplaces such a shell.", "These further numbers aren't settled. Another state at a charge of +3 isn't counted, since the whole cell rearranged. If it is counted, then by r²SCAN's own states, at +3, +2, +1, 0, −1, −2 and −3, (+3/+2) lies 0.60 eV above the valence-band top.", "Each charge's spin was chosen at a k-point that splits degenerate levels, and in PBEsol unless another came close there, so a higher one may be the true one. Only its likeliest places were calculated, so a lower one may have been missed. At a charge of −1 and −2 it has pushed one F so far that it may have taken that atom's site, and left that atom as the interstitial. The two may then cost less apart. Only the nearest neighbours are listed, so longer bonds may be left out.", "The remaining notes are on the crystal's structure and ground state.", "The crystal lies 20 meV per atom above another structure of this formula, a measured one (COD 9009004) in space group Fm-3m."]}, "run_times": {"this_property": ["Our DFT code, r²SCAN single point (12 atoms, 54 k-points): 9 s on 4 vCPUs (AMD EPYC).", "Our DFT code, HSE06 single point (12 atoms, 45 k-points): 27 s on 16 vCPUs (AMD EPYC).", "Our DFT code, r²SCAN single point with band energies (12 atoms, 108 k-points, bands at 4 k-points): 12 s on 4 vCPUs (AMD EPYC).", "Our DFT code, r²SCAN DFPT Γ-point phonons, permittivity and Born charges with their ground state (12 atoms, 54 k-points, further k-points of its own for the field's response): 25 s on 16 vCPUs (AMD EPYC).", "pydefect, finite-size charge corrections, 29 runs: 2 to 4 s each on 4 vCPUs (AMD EPYC), summing to 91 s.", "Its runs, timed or not, include those on the perfect crystal, and any on an element, but not those behind its hull of competing phases."]}}